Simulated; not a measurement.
{"formula": "MnAl2Br2Cl6", "space_group": "C2/m", "property": "refractive index and optical absorption", "method": {"name": "r²SCAN+U+rVV10 by independent particles, moved to HSE06's gap, without excitons, local fields, phonons or spin–orbit coupling", "program": "dft", "known_error": "We have no test on magnets, and in our tests on 54 other crystals with direct gaps over 1.2 eV, it missed the refractive index measured below the gap by 3% on average."}, "notes": ["In a magnet one shift for all transitions is crude, and those within an ion's own shell, which colour many such crystals, are missing. Local fields would lower the index and the absorption most for light polarised perpendicular to its chains.", "The onsets share the error of HSE06's gap. We have no test on such salts of divalent manganese, and in our tests on ten ionic halides without moments, to which it gave 4 to 6 eV, HSE06 was 1.1 to 2.6 eV narrower than the measured band gap.", "The remaining notes are on the crystal's structure and ground state.", "In our tests on five chlorides and bromides, the gap in r²SCAN with a U was up to 1.5 eV too narrow.", "r²SCAN+U+rVV10 can choose the wrong magnetic order, or give one to a crystal that really has none."], "caution": "The crystal's structure or ground state is in some doubt; see the notes after the results.", "values": {"refractive_index_at_long_wavelengths": 1.71, "electronic_permittivity": 2.92, "refractive_index_at_589_nm": 1.73, "refractive_index_at_589_nm_by_polarisation": {"along b": 1.69, "along a": 1.74, "perpendicular to the ab plane": 1.77}, "birefringence_at_long_wavelengths": 0.071, "birefringence_at_589_nm": 0.078, "abbe_number": 43, "onset_of_direct_absorption_at_1_per_μm_eV": 5.65, "onset_above_band_gap_eV": 0.34, "onset_of_direct_absorption_at_10_per_μm_eV": 6.39, "direct_absorption_at_589_nm_per_μm": 0, "efficiency_of_an_ideal_solar_cell_0.5_μm_thick_by_direct_absorption_percent": 0.0}, "structure": {"cell": {"a": 12.827, "b": 7.712, "c": 6.151, "beta": 93.64}, "sites": [["Mn", "2a", 0, 0, 0], ["Al", "4i", 0.1782, 0, 0.6394], ["Br", "4i", 0.1784, 0, 0.2626], ["Cl", "4i", 0.3352, 0, 0.7578], ["Cl", "8j", 0.0876, 0.2161, 0.7572]], "relaxed_in": "r²SCAN+U+rVV10 (U = 1.7 eV on Mn)", "starting_structure": "a calculated one from the Open Quantum Materials Database"}, "ground_state": {"method": "r²SCAN+U+rVV10", "program": "dft", "energy_above_hull_meV_per_atom": 48, "magnetic_order": "antiferromagnetic"}, "notes_on_the_results": {"notes": ["Every transition is moved up by 0.82 eV, which makes the least direct gap 5.35 eV, as in HSE06. The band gap in HSE06 is 5.31 eV, and without phonons nothing is absorbed between the two.", "The transition across r²SCAN+U+rVV10's least direct gap is forbidden or nearly so: its Kane energy 2|p|²/m is under 0.01 eV. The first transition at that point whose mean Kane energy is 1 eV or more lies 1.83 eV higher.", "Direct absorption that is under 1 per μm, but can still matter in a thick piece, begins at the least direct gap of 5.35 eV.", "Some polarisation reaches 1 per μm at 5.35 eV, and at 5.89 eV all of them do, a spread of 0.54 eV. The first polarisation lies at 30° from c and the last along b, 90° apart. In between, the strongest absorption falls back to 0.12 per μm, at 5.44 eV.", "Up to 12 eV, the mean ε₂, smoothed by 0.1 eV, has a peak of 5.4 at 10.7 eV.", "The remaining notes are on the crystal's structure and ground state.", "The crystal's relaxation moved far from the starting structure."]}, "run_times": {"this_property": ["HSE06 single point with band energies (22 atoms, 12 k-points, bands at 5 k-points, spin-polarised): 1.8 min on 16 vCPUs (Intel Xeon).", "r²SCAN+U+rVV10 single point with independent-particle optics (22 atoms, 72 k-points, 195 bands, k·p interpolation between the k-points, spin-polarised): 2.2 min on 16 vCPUs (Intel Xeon).", "r²SCAN+U+rVV10 single point with independent-particle optics (22 atoms, 72 k-points, 1 k-point for the optics, 70 empty bands, spin-polarised): 74 s on 16 vCPUs (Intel Xeon).", "Together these used 83 vCPU-minutes."]}}